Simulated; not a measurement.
{"material": "amorphous SiO₂/largely crystalline HfO₂ with an oxide layer of 50% Ga and 50% Yb", "family": "dipole layers between amorphous silica and largely crystalline hafnia", "design": {"dopant": "Ga", "codopant": "Yb", "share": 50}, "added_cations_1e14_per_cm2": {"Ga": 3.63, "Yb": 3.63}, "method": "Learned potentials made this structure. NEP89 quenched the two films, and PET-MAD relaxed them, and then, with every mass set to 25 u, melted the middle of the stack at 5000 K, held it at 3200 K for 4.5 ps, cooled it to 1400 K in 9 ps and then to 100 K, and relaxed it. r²SCAN in VASP at 420 eV (PAW, Γ point, dipole correction) then relaxed it for up to 12 steps, towards 0.12 eV/Å. Atoms tagged 0 stayed where the potentials put them, and those tagged 2 moved as one body. A threshold shift is the vacuum step of a blank, which is the same stack with a layer of HfO₂, less this stack's. The learned potential is poor for open 4f shells, so it melted Lu in place of Yb, and only the DFT relaxation tells the two apart. There Yb is trivalent, with its 4f electrons held in the core, so their levels are left out of the gap. Our DFT code has no PAW file of Eu, Gd or Yb with 4f in the core, so VASP calculated these cells. The undoped ones are our DFT code's.", "check_against_measurements": "This method missed its check: for six elements, differences between mean shifts were 0.32 V off, where 0.25 was allowed and predicting no change gives 0.44. That supports a large change's direction, and not its size. The other quantities are unchecked. No measured shift was compared for Ga. No measured shift was compared for Yb.", "limits": "There is no silicon channel, gate metal or fixed charge, and the layer was put at the interface by hand. The potentials have no explicit long-range electrostatics. PET-MAD's energies favour large dipoles more than r²SCAN's do, so it probably exaggerates differences between layers. The slab's free faces can set its gap. The melt's height is fixed by an assumed volume for each oxide, which the added thickness mostly repeats.", "note": "This is one small glass. Its step scatters from glass to glass by 0.6 to 1.2 V, depending on the layer, so only the mean of many is a prediction. A state's shares are of its weight inside VASP's PAW spheres, and another division would give other shares.", "zero_of_the_shifts": "The blank only adds HfO₂ to HfO₂, which should shift nothing, yet its vacuum step lies 0.26 ± 0.05 V from that of the stack with no layer, for an unknown cause. So the zero of these shifts is unsure by about that much, and those from the blank were mostly more negative than the measured ones.", "threshold_shift_of_all_cells_V": {"mean": 0.029, "standard_error": 0.077, "cells": 128, "mean_from_the_stack_with_no_layer": 0.294}, "r2SCAN": {"vacuum_step_hafnia_less_silica_eV": -1.701, "slab_gap_eV": 4.091, "highest_filled_state_shares": {"O": 0.91, "Si": 0.0, "Hf": 0.06, "Ga": 0.0, "Yb": 0.03}, "lowest_empty_state_shares": {"O": 0.34, "Si": 0.03, "Hf": 0.3, "Ga": 0.27, "Yb": 0.06}, "threshold_shift_V": 0.726, "largest_force_left_eV_per_angstrom": 0.081, "dopants": {"Ga": {"effective_coordination_number": 4.09, "oxygen_bond_angstrom": 1.881, "share_of_its_oxygens_on_Si": 0.61, "share_of_its_oxygens_on_Hf": 0.39}, "Yb": {"effective_coordination_number": 5.33, "oxygen_bond_angstrom": 2.203, "share_of_its_oxygens_on_Si": 0.42, "share_of_its_oxygens_on_Hf": 0.68}}, "Si_O_Si_bridges": 41, "oxygens_on_one_Si": 14, "O_O_bonds": 0}, "structure_from_the_learned_potentials": {"cell_angstrom": [10.5, 10.5, 29.0], "elements": "O O O O O O Si O Si Si Si O O O O O Si Si Si O O O O O O Si Si Si O O O Si O O O O Si O O O O Si O O O O Si Si O O Si Si O O Si O O O O O Si Si Si Si O O O Si O O O Si O O Hf O O Hf O Hf O O O Hf O Hf O O O O Hf O Hf Hf Hf Hf O O O O O O Hf O O O Hf O Hf O O O O Hf O O Hf Hf O O O Hf O O Hf O Hf O O O Hf Hf O O O Hf Hf O O O O Hf O O O Ga O O Ga O Yb O Yb Yb Yb O O O O Ga O Ga O O", "tags": "10111001101101000101001001100010000101111001000010001111001111100101010121112212222122111221211121121122211112112222121221122112211122122111222111111111111111111111", "positions_angstrom": [[7.902, 2.34, 10.133], [5.072, 6.774, 6.488], [5.537, 9.411, 10.26], [8.732, 0.774, 12.174], [0.812, 5.148, 12.308], [7.881, 7.636, 6.15], [1.552, 8.604, 6.493], [1.647, 1.794, 14.699], [3.061, 5.949, 9.656], [4.148, 9.952, 6.325], [8.372, 2.246, 11.684], [3.098, 4.922, 10.934], [2.979, 3.093, 6.395], [2.918, 5.452, 13.746], [3.766, 5.393, 8.217], [9.77, 1.144, 8.582], [4.413, 2.364, 6.626], [8.725, 7.875, 14.528], [8.202, 1.289, 8.986], [7.837, 8.315, 10.906], [1.189, 4.68, 7.977], [5.832, 3.13, 6.318], [4.099, 2.97, 14.807], [2.469, 7.542, 7.357], [9.342, 5.638, 5.429], [2.392, 4.691, 12.372], [2.96, 2.214, 13.937], [9.357, 4.074, 5.876], [6.7, 7.83, 8.342], [0.802, 9.751, 7.356], [1.484, 6.452, 9.616], [0.252, 5.694, 8.838], [4.373, 0.968, 5.778], [9.897, 6.681, 7.837], [2.63, 5.498, 5.894], [8.604, 8.022, 16.158], [3.447, 0.871, 8.779], [8.598, 5.286, 12.347], [0.678, 9.708, 9.826], [5.979, 5.393, 12.774], [9.777, 3.077, 11.89], [7.42, 2.819, 6.598], [1.883, 1.278, 8.596], [3.995, 7.166, 10.011], [0.444, 3.66, 5.788], [4.423, 2.023, 8.215], [1.805, 4.212, 6.52], [0.62, 0.262, 8.596], [7.228, 3.043, 12.514], [3.784, 10.035, 7.918], [9.432, 7.019, 6.297], [6.34, 7.835, 6.764], [3.716, 0.952, 13.141], [9.868, 5.018, 10.02], [6.936, 8.897, 9.654], [5.015, 7.973, 12.82], [8.34, 2.939, 5.19], [7.462, 1.465, 7.531], [5.555, 4.502, 16.628], [3.713, 0.908, 10.391], [3.001, 0.56, 11.772], [9.914, 4.693, 11.611], [5.768, 6.82, 13.566], [3.541, 6.37, 6.943], [8.438, 3.956, 7.274], [7.754, 10.268, 9.313], [2.795, 9.296, 5.62], [7.354, 4.551, 13.105], [5.598, 9.187, 6.2], [8.405, 9.352, 13.944], [0.24, 7.899, 5.754], [1.055, 9.699, 11.373], [7.703, 3.013, 21.792], [9.632, 6.649, 18.315], [10.376, 8.501, 17.729], [5.051, 6.394, 14.988], [7.702, 10.014, 21.792], [3.864, 1.259, 22.289], [1.364, 5.045, 19.194], [1.199, 6.508, 23.384], [7.747, 1.261, 23.749], [10.231, 6.51, 21.99], [10.23, 3.01, 21.992], [7.668, 3.012, 19.771], [2.494, 4.759, 23.76], [1.199, 3.008, 23.385], [1.257, 8.038, 19.29], [3.688, 6.544, 18.117], [8.949, 1.259, 20.17], [7.746, 4.761, 23.747], [6.454, 3.008, 23.379], [3.668, 8.237, 20.133], [9.116, 4.76, 22.277], [2.35, 3.242, 19.645], [7.44, 3.006, 16.246], [7.644, 10.158, 19.746], [0.053, 1.259, 23.805], [9.017, 4.633, 20.122], [1.113, 8.081, 16.362], [5.307, 1.258, 23.81], [3.564, 10.002, 18.019], [8.597, 10.014, 18.0], [1.2, 10.008, 23.385], [0.052, 4.76, 23.806], [2.453, 6.512, 21.803], [8.196, 4.826, 17.372], [10.327, 4.619, 17.714], [9.751, 2.896, 16.301], [4.856, 1.13, 18.446], [10.229, 10.008, 21.994], [5.898, 8.605, 16.423], [3.645, 4.825, 20.198], [4.977, 10.009, 21.997], [6.453, 6.508, 23.378], [2.494, 1.262, 23.761], [5.306, 8.258, 23.81], [4.813, 8.316, 18.022], [9.117, 1.259, 22.277], [3.244, 1.234, 20.05], [2.452, 3.013, 21.802], [7.704, 6.513, 21.792], [8.022, 6.334, 19.524], [0.698, 2.745, 18.556], [2.494, 8.261, 23.759], [3.866, 8.258, 22.287], [6.327, 6.782, 18.396], [4.886, 4.951, 18.519], [5.306, 4.759, 23.81], [7.746, 8.26, 23.746], [8.161, 2.249, 18.018], [2.334, 9.792, 19.651], [9.956, 1.266, 17.799], [0.052, 8.258, 23.807], [4.977, 3.009, 21.997], [8.492, 8.279, 20.122], [6.454, 10.008, 23.379], [9.117, 8.259, 22.276], [6.453, 4.61, 19.689], [5.88, 9.712, 19.002], [7.882, 1.541, 15.019], [4.978, 6.508, 21.995], [3.864, 4.758, 22.288], [2.452, 10.015, 21.803], [0.905, 5.147, 16.263], [6.256, 1.532, 19.831], [8.68, 9.425, 12.073], [0.684, 10.348, 18.636], [2.562, 3.119, 12.626], [4.377, 4.699, 15.006], [2.741, 9.351, 11.64], [10.07, 1.568, 14.605], [10.012, 0.176, 16.123], [6.987, 6.35, 16.301], [1.265, 6.604, 14.915], [7.49, 10.147, 16.059], [6.032, 1.395, 16.884], [3.923, 3.068, 18.337], [7.473, 4.469, 14.724], [10.478, 8.947, 12.219], [4.401, 8.394, 11.183], [9.948, 7.007, 14.087], [2.373, 6.576, 19.685], [1.373, 0.758, 11.813], [7.278, 7.122, 14.155]]}, "structure_after_r2SCAN": {"cell_angstrom": [10.5, 10.5, 29.0], "elements": "O O O O O O Si O Si Si Si O O O O O Si Si Si O O O O O O Si Si Si O O O Si O O O O Si O O O O Si O O O O Si Si O O Si Si O O Si O O O O O Si Si Si Si O O O Si O O O Si O O Hf O O Hf O Hf O O O Hf O Hf O O O O Hf O Hf Hf Hf Hf O O O O O O Hf O O O Hf O Hf O O O O Hf O O Hf Hf O O O Hf O O Hf O Hf O O O Hf Hf O O O Hf Hf O O O O Hf O O O Ga O O Ga O Yb O Yb Yb Yb O O O O Ga O Ga O O", "tags": "10111001101101000101001001100010000101111001000010001111001111100101010121112212222122111221211121121122211112112222121221122112211122122111222111111111111111111111", "positions_angstrom": [[7.864, 2.302, 10.148], [5.072, 6.774, 6.488], [5.56, 9.361, 10.314], [8.768, 0.666, 12.177], [0.778, 5.037, 12.303], [7.881, 7.636, 6.15], [1.552, 8.604, 6.493], [1.476, 1.545, 14.619], [3.054, 5.887, 9.67], [4.148, 9.952, 6.325], [8.386, 2.135, 11.676], [3.044, 4.801, 10.907], [2.979, 3.093, 6.395], [2.879, 5.269, 13.73], [3.766, 5.393, 8.217], [9.77, 1.144, 8.582], [4.413, 2.364, 6.626], [8.644, 7.671, 14.47], [8.202, 1.289, 8.986], [7.873, 8.227, 10.848], [1.189, 4.68, 7.977], [5.832, 3.13, 6.318], [3.899, 2.761, 14.86], [2.469, 7.542, 7.357], [9.342, 5.638, 5.429], [2.346, 4.533, 12.344], [2.812, 2.016, 13.928], [9.357, 4.074, 5.876], [6.7, 7.83, 8.342], [0.802, 9.751, 7.356], [1.489, 6.436, 9.625], [0.252, 5.694, 8.838], [4.373, 0.968, 5.778], [9.897, 6.681, 7.837], [2.63, 5.498, 5.894], [8.502, 7.74, 16.1], [3.447, 0.871, 8.779], [8.546, 5.136, 12.337], [0.624, 9.674, 9.801], [5.92, 5.199, 12.739], [9.781, 2.982, 11.8], [7.42, 2.819, 6.598], [1.883, 1.278, 8.596], [4.017, 7.066, 10.059], [0.444, 3.66, 5.788], [4.423, 2.023, 8.215], [1.805, 4.212, 6.52], [0.62, 0.262, 8.596], [7.244, 2.869, 12.552], [3.784, 10.035, 7.918], [9.432, 7.019, 6.297], [6.34, 7.835, 6.764], [3.65, 0.802, 13.143], [9.86, 5.007, 10.009], [6.948, 8.872, 9.654], [4.932, 7.796, 12.853], [8.34, 2.939, 5.19], [7.462, 1.465, 7.531], [5.452, 4.171, 16.56], [3.718, 0.876, 10.384], [2.979, 0.479, 11.736], [9.88, 4.605, 11.583], [5.69, 6.614, 13.55], [3.541, 6.37, 6.943], [8.438, 3.956, 7.274], [7.744, 10.261, 9.318], [2.795, 9.296, 5.62], [7.31, 4.392, 13.103], [5.598, 9.187, 6.2], [8.337, 9.166, 13.909], [0.24, 7.899, 5.754], [1.043, 9.615, 11.336], [7.492, 2.608, 21.68], [9.45, 6.292, 18.227], [10.172, 8.162, 17.675], [5.022, 6.144, 14.98], [7.491, 9.61, 21.68], [3.653, 0.855, 22.177], [1.22, 4.659, 19.058], [0.987, 6.104, 23.272], [7.535, 0.857, 23.637], [10.019, 6.106, 21.878], [10.018, 2.606, 21.88], [7.473, 2.627, 19.678], [2.282, 4.354, 23.648], [0.988, 2.604, 23.272], [1.062, 7.67, 19.21], [3.527, 6.173, 17.979], [8.751, 0.868, 20.065], [7.535, 4.356, 23.635], [6.242, 2.603, 23.266], [3.474, 7.838, 20.025], [8.905, 4.355, 22.164], [2.194, 2.853, 19.539], [7.278, 2.73, 16.2], [7.445, 9.763, 19.654], [-0.159, 0.854, 23.693], [8.829, 4.236, 20.033], [0.949, 7.797, 16.334], [5.095, 0.853, 23.698], [3.389, 9.614, 17.931], [8.402, 9.66, 17.927], [0.988, 9.603, 23.273], [-0.159, 4.356, 23.694], [2.241, 6.108, 21.691], [8.026, 4.495, 17.362], [10.164, 4.267, 17.621], [9.586, 2.597, 16.275], [4.671, 0.745, 18.364], [10.018, 9.604, 21.881], [5.778, 8.314, 16.386], [3.473, 4.431, 20.092], [4.766, 9.604, 21.885], [6.242, 6.103, 23.266], [2.282, 0.858, 23.649], [5.094, 7.853, 23.698], [4.66, 7.95, 17.933], [8.905, 0.855, 22.165], [3.078, 0.844, 19.956], [2.24, 2.609, 21.689], [7.492, 6.108, 21.679], [7.85, 5.93, 19.416], [0.536, 2.371, 18.493], [2.283, 7.857, 23.646], [3.654, 7.854, 22.175], [6.152, 6.426, 18.314], [4.713, 4.578, 18.422], [5.095, 4.354, 23.697], [7.534, 7.856, 23.634], [7.975, 1.893, 17.926], [2.15, 9.408, 19.543], [9.777, 0.922, 17.788], [-0.16, 7.853, 23.694], [4.766, 2.604, 21.885], [8.299, 7.887, 20.018], [6.242, 9.603, 23.267], [8.906, 7.854, 22.164], [6.274, 4.219, 19.566], [5.67, 9.33, 18.965], [7.71, 1.285, 14.974], [4.766, 6.103, 21.883], [3.653, 4.354, 22.176], [2.24, 9.61, 21.69], [0.678, 4.876, 16.155], [6.08, 1.149, 19.721], [8.696, 9.301, 12.056], [0.488, 9.976, 18.585], [2.492, 2.961, 12.611], [4.265, 4.481, 14.982], [2.727, 9.274, 11.57], [9.896, 1.258, 14.584], [9.846, -0.116, 16.098], [6.923, 6.066, 16.25], [1.148, 6.361, 14.872], [7.3, 9.891, 16.001], [5.864, 1.044, 16.833], [3.772, 2.688, 18.248], [7.406, 4.284, 14.726], [10.502, 8.846, 12.215], [4.41, 8.32, 11.205], [9.876, 6.843, 13.986], [2.197, 6.209, 19.558], [1.354, 0.68, 11.753], [7.203, 6.923, 14.11]]}, "run_times": ["melt and quench of 2 cells with the learned potential PET-MAD, 64 runs (164 atoms): 2,583 to 5,877 s each on 4 vCPUs (AMD EPYC, Intel Xeon).", "r²SCAN relaxation in VASP, 128 runs (164 atoms): 961 to 6,635 s each on 16 vCPUs (AMD EPYC, Intel Xeon).", "HSE06 single point in VASP, 4 runs (164 atoms): 1,147 to 1,885 s each on 16 vCPUs (AMD EPYC, Intel Xeon)."]}